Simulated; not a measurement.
{"subject": "Diffusion of one Co adatom on Ta(110) under 3% of biaxial tension", "series": ["Adatoms on Ta(110) under 3% of biaxial tension, in which the adatom changes", "Co adatoms on Ta(110), under strain, in which the biaxial strain changes"], "substrate": "The cell has Ta₆₄ and one adatom, in 11.75 × 11.75 Å at 109°, and is 22.5 Å high. It was cut from the bcc crystal (a = 3.294 Å in r²SCAN+rVV10), with close-packed rows along x, and its lowest 32 atoms are held. The clean slab was relaxed in each semilocal method, also from one random shake, which found nothing lower by over 0.02 eV. No other reconstruction was tried, whatever the real face does.", "method": {"r²SCAN+rVV10": "Plane-wave PAW in the DFT code, with a cutoff of 510 eV (the middle of a smooth one), 3 × 3 k-points centred on Γ, Gaussian smearing of 0.15 eV extrapolated to zero, and a dipole correction. Spin is collinear, with a free moment. Each site and saddle is converged to 0.03 eV/Å on DFT's own forces, and each saddle's DFT curvature along its path is negative or nearly zero, unless a doubt says otherwise. Forces had an SCF tolerance of 1e-6 eV an atom, which is looser than the default. Each energy had the default, and the program's search for lower electronic states.", "PBEsol": "Converged in the same way at its own lattice constant (-0.4%), with a cutoff of 420 eV. Its points began at r²SCAN+rVV10's, and it had no search of its own for other sites or paths.", "RPBE": "Converged in the same way at its own lattice constant (+1.4%), with a cutoff of 420 eV. Its points began at r²SCAN+rVV10's, and it had no search of its own for other sites or paths.", "search": "The learned potential PET-OMat-S v1.0.0, corrected to this case's 17 r²SCAN+rVV10 points, proposed the structures. From 7 unlike places it found 1 site and traced 2 paths between sites, and 1 exchange with one surface atom, of which DFT followed the lowest if it came within about 0.6 eV of the hops. Every energy here is DFT's, but which sites a saddle joins, and the stability of each point in other directions, rest on that corrected potential. An exchange that DFT didn't follow can still end far below the adatom's lowest site.", "left_out": "The energies have no zero-point or thermal part, and no spin–orbit coupling. The cell is neutral, and the surface has no defects but those named."}, "known_errors": ["No measurement on a strained, capped, alloyed or partly covered metal was compared. Against 87 measured barriers on flat faces, mostly of metals, r²SCAN+rVV10's median error is 26% (0.08 eV), more often too high than too low, which misses our mark of 20%. Between cases that share an adatom or a substrate and differ by over 0.1 eV, it has the right order in 169 of 186 pairs, with a mean error of 47% of the mean difference. The measurements have errors too, and those of different laboratories sometimes differ severalfold. On the 67 that all three have, the median errors are 25% in r²SCAN+rVV10, 26% in PBEsol and 19% in RPBE.", "Against 26 measured adsorption energies of metal atoms, nearly all on metals, r²SCAN+rVV10's median error is 26% (0.53 eV; always guessing the measured median gives 15%), and it binds too strongly in 21. That misses our mark of 10%.", "A harder search from other starts, begun on another potential, was made for 24 random cases of this sort. It changed none of 31 barriers by over 0.03 eV, and 2 more had a value in only one of the searches. Rearranged structures are only met by chance, and it met one over 0.1 eV below the usual search's lowest in 1 of those cases. In one its lowest site was 1.6 eV (20%) higher.", "In 15 random cases on flat metals, two more layers with a finer k-mesh and more vacuum changed barriers by a mean of 0.01 eV (2% of their mean size) and at most 0.03 eV, and adsorption energies by a mean of 0.04 eV (1% or less of their mean size) and at most 0.14 eV. In 1 case the larger cell gave no barrier. In one more the two cells' lowest sites were unlike structures, 2.8 eV apart.", "In 11 random cases on flat metals, a wider cell changed barriers by a mean of 0.01 eV (3% of their mean size) and at most 0.07 eV, and adsorption energies by a mean of 0.04 eV (1% of their mean size) and at most 0.11 eV. In one more the two cells' lowest sites were unlike structures, 1.1 eV apart."], "meanings": "An adsorption energy is from the clean slab and the free atom, and is negative where the atom binds. A barrier for hopping is the highest saddle on the lowest route that was found from the adatom's lowest site to a copy of it, less that site's energy. A structure counts as rearranged, and not as a site, if an atom of the slab has left its place, or if the adatom lies over 2 Å below where it would touch the slab from above (by covalent radii).", "energies_eV": {"barrier for hopping, in the easiest direction": {"r²SCAN+rVV10": 0.546, "PBEsol": 0.636, "RPBE": 0.543}, "adsorption energy": {"r²SCAN+rVV10": -4.669, "PBEsol": -5.584, "RPBE": -4.344}}, "agreement_between_methods": ["The barrier for hopping spans 0.093 eV among these 3 methods, or 16% of their mean size.", "The adsorption energy spans 1.240 eV among these 3 methods, or 25% of their mean size.", "They agree on the sign of each energy that more than one of them gives."], "rates_per_second": {"about": "At 25, 100, 250 and 400 °C, for crossing one copy of that saddle from the site that its barrier counts from, by transition-state theory with no tunnelling or recrossing. Every method takes r²SCAN+rVV10's prefactors, which treat the adatom alone, on a held slab, as a quantum harmonic oscillator. The prefactors haven't been checked against measurements, and an error of 0.1 eV in a barrier changes a rate 49-fold at 25 °C and 5.6-fold at 400 °C.", "hopping, in the easiest direction": {"prefactor": "3.1e12, 3.0e12, 3.0e12, 3.0e12 (from vibrations of 2.5, 5.0 and 5.1 THz at the site, and 4.1 and 5.1 THz across the saddle)", "r²SCAN+rVV10": "1.8e3, 1.3e5, 1.7e7, 2.5e8", "PBEsol": "5.4e1, 7.8e3, 2.3e6, 5.2e7", "RPBE": "2.0e3, 1.4e5, 1.8e7, 2.6e8", "fastest_over_slowest": "37, 18, 7.9, 5"}}, "routes_in_r²SCAN+rVV10": {"barrier for hopping, in the easiest direction": "Routes of this height span the whole plane. On the corrected potential one of them has 1 move, of 2.9 Å, and advances by (2.9, 0.0) Å."}, "sites_and_saddles_in_r²SCAN+rVV10": {"lowest site": {"place": "a long bridge (the lattice's own site)", "nearest_neighbours_A": "2 Ta at 2.46, 2 Ta at 2.71", "height_over_the_clean_slab's_outermost_atom_A": 1.58, "most_displaced_atom_of_the_slab": "Ta, by 0.18 Å", "adatom's_Bader_charge_e": -0.64, "adatom's_Hirshfeld_moment_muB": 1.68, "cell's_moment_muB": 1.95, "change_in_the_work_function_eV": -0.15, "atoms_around_the_adatom_A": "Co 0.00 0.00 0.00; Ta -1.08 -1.53 -1.59; Ta 1.08 1.53 -1.59; Ta 1.84 -1.30 -1.51; Ta -1.84 1.30 -1.51; Ta 0.00 0.00 -3.72"}, "saddle of the hop": {"energy_over_the_lowest_site_eV": 0.546, "place": "a short bridge", "nearest_neighbours_A": "2 Ta at 2.41", "height_over_the_clean_slab's_outermost_atom_A": 1.84, "most_displaced_atom_of_the_slab": "Ta, by 0.15 Å", "adatom's_Bader_charge_e": -0.48, "adatom's_Hirshfeld_moment_muB": 1.84, "cell's_moment_muB": 1.96, "change_in_the_work_function_eV": -0.26, "adatom's_rough_share_of_the_motion_along_the_path": 0.95, "atoms_around_the_adatom_A": "Co 0.00 0.00 0.00; Ta -0.52 1.42 -1.87; Ta 0.52 -1.42 -1.87; Ta 2.35 1.33 -1.75; Ta -2.35 -1.34 -1.75; Ta -3.48 1.40 -1.82; Ta 3.48 -1.40 -1.82"}}, "clean_surface": {"work_function_eV": {"r²SCAN+rVV10": 4.86, "PBEsol": 4.77, "RPBE": 4.53}, "top_layer's_d_band_centre_from_the_Fermi_level_eV": {"r²SCAN+rVV10": {"Ta": 1.22}}}, "free_atom": {"moment_muB": {"r²SCAN+rVV10": 3.0, "PBEsol": 3.0, "RPBE": 3.0}}, "notes_on_the_results": {"doubts": ["The methods give the adatom unlike spins at its lowest site, with 1.7 μB in r²SCAN+rVV10, 0.0 μB in PBEsol and 0.7 μB in RPBE."]}, "run_times": ["r²SCAN+rVV10 relaxation of a bulk metal in the DFT code (1 atoms): 12 s on 8 vCPUs (AMD EPYC).", "r²SCAN+rVV10 relaxation of a clean slab (64 atoms): 2,975 s on 16 vCPUs (AMD EPYC).", "search for sites and paths on the learned potential PET-OMat-S v1.0.0 (65 atoms): 160 s on 8 vCPUs (AMD EPYC).", "r²SCAN+rVV10 single points that steer the search in the DFT code, 4 runs (65 atoms): 1,474 to 3,564 s each on 16 vCPUs (AMD EPYC, Intel Xeon).", "search for sites and paths on the learned potential PET-OMat-S v1.0.0, corrected to the DFT points so far, 3 runs (65 atoms): 192 to 657 s each on 8 vCPUs (AMD EPYC).", "r²SCAN+rVV10 points that settle a minimum, and its search for lower states, in the DFT code (65 atoms): 4,296 s on 16 vCPUs (Intel Xeon).", "convergence of a site or saddle in the DFT code, with no result as it ran out of memory: 2,881 s on 16 vCPUs (AMD EPYC).", "r²SCAN+rVV10 points that settle a saddle, and its search for lower states, in the DFT code (65 atoms): 3,754 s on 32 vCPUs (AMD EPYC).", "r²SCAN+rVV10 single point of a clean slab, with the search for lower states, in the DFT code (64 atoms): 3,305 s on 16 vCPUs (AMD EPYC).", "r²SCAN+rVV10 states of a free atom in the DFT code (1 atoms): 152 s on 8 vCPUs (AMD EPYC).", "r²SCAN+rVV10 single points for the adatom's vibrations in the DFT code, 2 runs (65 atoms): 2,399 to 2,776 s each on 16 vCPUs (AMD EPYC, Intel Xeon).", "PBEsol relaxation of a bulk metal in the DFT code (1 atoms): 8 s on 8 vCPUs (AMD EPYC).", "PBEsol relaxation of a clean slab, 2 runs (64 atoms): 25 to 682 s each on 16 vCPUs (AMD EPYC, Intel Xeon).", "PBEsol single point of a clean slab, with the search for lower states, in the DFT code (64 atoms): 554 s on 16 vCPUs (AMD EPYC).", "PBEsol states of a free atom in the DFT code (1 atoms): 26 s on 8 vCPUs (AMD EPYC).", "PBEsol points that settle a minimum, and its search for lower states, in the DFT code (65 atoms): 1,932 s on 16 vCPUs (AMD EPYC).", "PBEsol points that settle a saddle, and its search for lower states, in the DFT code (65 atoms): 1,187 s on 16 vCPUs (AMD EPYC).", "RPBE relaxation of a bulk metal in the DFT code (1 atoms): 9 s on 8 vCPUs (AMD EPYC).", "RPBE relaxation of a clean slab, 2 runs (64 atoms): 85 to 643 s each on 16 vCPUs (AMD EPYC, Intel Xeon).", "RPBE single point of a clean slab, with the search for lower states, in the DFT code (64 atoms): 611 s on 16 vCPUs (AMD EPYC).", "RPBE states of a free atom in the DFT code (1 atoms): 30 s on 8 vCPUs (AMD EPYC).", "RPBE points that settle a minimum, and its search for lower states, in the DFT code (65 atoms): 2,012 s on 16 vCPUs (AMD EPYC).", "RPBE points that settle a saddle, and its search for lower states, in the DFT code (65 atoms): 1,361 s on 16 vCPUs (AMD EPYC)."]}